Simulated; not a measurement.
{"formula": "Cs3LiCr2Cl9", "space_group": "C2/m", "property": "relaxed structure and formation energy", "method": {"name": "r²SCAN+U+rVV10 (U = 1 eV on Cr)", "program": "dft", "known_error": "On oxides and halides with a U in our tests, it missed measured formation enthalpies by 0.03 eV per atom and volumes by 2% on average. Its competing phases and elements may have used any of our builds. Put on one zero, their energies agreed within 0.13 meV per atom in nine of ten, but about one magnetic run in fifty ended in another state."}, "notes": ["A learned potential took the relaxation's first steps, and DFT finished it. No distortion of lower symmetry was looked for, except any that an order of spins or orbitals brings, so the crystal may be unstable against one.", "The hull is built from a list of measured and predicted phases of these elements, in the same method. Most of those were relaxed by a learned potential and then loosely by DFT, which in a few left the potential's cell as it was.", "The energies of the metals with a U, and of O₂, F₂ and Cl₂, each have a shift that is fitted to measured formation enthalpies.", "A label such as Cs1 counts that element's sites, in the structure's order.", "The formation energy is relative to bcc Cs, bcc Li, Cr's fitted energy and Cl₂'s fitted energy.", "Our list of phases has no other structure of this formula, so none was compared.", "In our tests on five chlorides and bromides, the gap in r²SCAN with a U was up to 1.5 eV too narrow.", "r²SCAN+U+rVV10 can choose the wrong magnetic order, or give one to a crystal that really has none.", "With a U, an order of the d orbitals can distort a crystal far more than it really does."], "caution": "Some of these results are doubtful; see the notes after them.", "structure": {"cell": {"a": 12.29, "b": 7.055, "c": 8.692, "beta": 90.19}, "sites": [["Cs", "2a", 0, 0, 0], ["Cs", "4i", 0.3338, 0, 0.6602], ["Li", "2c", 0, 0, 0.5], ["Cr", "4i", 0.3328, 0, 0.1683], ["Cl", "2b", 0, 0.5, 0], ["Cl", "4e", 0.25, 0.25, 0], ["Cl", "4i", 0.1662, 0, 0.3269], ["Cl", "8j", 0.0881, 0.2612, 0.6793]], "relaxed_in": "r²SCAN+U+rVV10 (U = 1 eV on Cr)", "before_relaxation": {"source": "a calculated one from the Alexandria database", "space_group": "P-3m1", "cell": {"a": 7.197, "c": 8.842}, "sites": [["Cs", "1a", 0, 0, 0], ["Cs", "2d", "1/3", "2/3", 0.3391], ["Li", "1b", 0, 0, 0.5], ["Cr", "2d", "1/3", "2/3", 0.8323], ["Cl", "3e", 0.5, 0, 0], ["Cl", "6i", 0.1742, 0.8258, 0.6803]]}}, "values": {"formation_energy_eV_per_atom": -1.891, "energy_above_hull_meV_per_atom": 38, "band_gap_eV": 0.3, "gap_is_direct": false, "least_direct_gap_eV": 0.31, "density_g_per_cm3": 3.65, "volume_Å3_per_atom": 25.12, "magnetic_order": "ferromagnetic", "kind_of_order_is_decided_in_this_method": false, "net_moment_μB_per_formula_unit": 7.0, "dimensions_of_bonding": 3, "is_polar": false, "nearest_neighbours_Å": {"Cr–Cl": 2.35, "Li–Cl": 2.54, "Cs–Cl": 3.49}, "neighbours": {"Cs1": "12 Cl at 3.49 to 3.54 Å [CsCl₁₂ cuboctahedron]", "Cs2": "12 Cl at 3.53 to 3.59 Å [CsCl₁₂ cuboctahedron]", "Li": "6 Cl (2 at 2.54 and 4 at 2.64 Å) [LiCl₆ octahedron]", "Cr": "6 Cl at 2.35 to 2.53 Å [CrCl₆ octahedron]", "Cl1 and Cl2": "2 Cr at 2.51 to 2.53 Å (180° apart) and 4 Cs at 3.53 to 3.59 Å", "Cl3 and Cl4": "1 Cr at 2.35 to 2.47 Å, 1 Li at 2.54 to 2.64 Å and 4 Cs at 3.49 to 3.55 Å"}, "lowest_mixture_of_other_formulas": [{"formula": "Cs2LiCrCl6", "space_group": "P-3m1", "share_of_atoms": 0.667, "formation_energy_eV_per_atom": -1.993, "structure_is_from": "Alexandria"}, {"formula": "CsCrCl3", "space_group": "C2/c", "share_of_atoms": 0.333, "formation_energy_eV_per_atom": -1.8, "structure_is_from": "the Materials Project"}], "energy_above_that_mixture_meV_per_atom": 38}, "notes_on_the_results": {"notes": ["The crystal's relaxation began in space group P-3m1 with 15 atoms in the primitive cell, and didn't keep that symmetry.", "Through its 6 Cl, Li shares corners with 6 Cr. Through its 6 Cl, Cr shares corners with 3 Li and 3 Cr (Cr–Cl–Cr 180°). That count leaves out Cs.", "The magnetic order is undecided, since the lowest states are too close to rank with confidence.", "Occupations of the d shells' natural orbitals, out of 1 for each spin, with U = 1 eV on Cr: Cr, majority 0.99 × 3, 0.67, 0.32 and minority 0.19, 0.15, 0.07, 0.06 × 2.", "The electrons with a U may settle in several states, and this is the lowest that a search found in this cell. The orbitals with a U have less symmetry than the starting structure, and the atoms were free to follow.", "The band gap is indirect, from the zone-boundary point k = (0.5, 0.5, −0.5) to the zone-boundary point k = (1, 0, −0.5). Both edges of the gap belong to the majority spin. The least direct gap within one spin lies at the zone-boundary point k = (1, 0, −0.5). Here k is in the reciprocal axes of the conventional cell."]}, "run_times": {"relaxation_and_ground_state": ["The learned potential PET-OMat, first guess at the structure, which DFT may not use (15 atoms): 9 s on 4 vCPUs (Intel Xeon).", "r²SCAN+U+rVV10 single point (15 atoms, 36 k-points, spin-polarised): 77 s on 4 vCPUs (Intel Xeon).", "r²SCAN+U+rVV10 single point, 2 runs (30 atoms, spin-polarised, light settings): 15 s (18 k-points) and 33 s (24 k-points) on 16 vCPUs.", "r²SCAN+U+rVV10 search for the lowest filling of the orbitals, 3 runs (15 atoms, 9 k-points, spin-polarised, light settings): 37 s to 6.8 min each on 4 vCPUs (Intel Xeon), summing to 8.1 min.", "r²SCAN+U+rVV10 single point, 7 runs (15 atoms, spin-polarised): from 18 s (18 k-points, light settings) to 64 s (36 k-points) on 4 vCPUs (Intel Xeon), summing to 5.3 min.", "r²SCAN+U+rVV10 single point, 18 runs (spin-polarised): from 9 s (15 atoms, 36 k-points, light settings) to 31 s (60 atoms, 12 k-points, light settings) on 16 vCPUs, summing to 5.4 min.", "r²SCAN+U+rVV10 relaxation, 6 runs (spin-polarised): from 22 s (15 atoms, 4×4×4 k-mesh, 5 steps) to 56 s (30 atoms, 64 k-points, 2 steps) on 16 vCPUs, summing to 3.6 min.", "r²SCAN+U+rVV10 single point with band energies, 3 runs (15 atoms, 120 k-points, spin-polarised): from 25 s (bands at 24 k-points) to 91 s (bands at 116 k-points) on 16 vCPUs (Intel Xeon), summing to 2.9 min.", "Together these used 4.4 vCPU-hours."]}}